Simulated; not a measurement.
{"material": "amorphous Si₅₈Al₃₂B₁₀ oxide", "nominal_atomic_percent": {"Al": 11.47, "B": 3.58, "O": 64.16, "Si": 20.79}, "how_its_cells_were_made": "The learned potential PET-MAD-S 1.6 cooled 6 melts of about 101 atoms (starting temperature 4300 to 4500 K) at 120 K/ps, with its pressure corrected to DFT's, to 45% of their starting temperature, and then to 300 K in a few ps. VASP, in r²SCAN+rVV10 without spin, then relaxed each glass's atoms and volume at 0 K. Springs kept the hot anions from pairing. So fast a quench leaves more disorder than a real glass has, and the composition may really crystallise or unmix.", "cell": "Number 4 of 6. One cell's values scatter about the glass's.", "atoms_in_the_cell": {"Al": 11, "B": 3, "O": 63, "Si": 21}, "structure": {"method": "A learned potential's quench, last relaxed in r²SCAN+rVV10 by our DFT code.", "cubic_cell_side_angstrom": 11.007, "positions_angstrom": {"Al": [[4.59, 6.73, 5.27], [9.01, 3.03, 8.04], [2.6, 6.01, 0.69], [2.57, 7.44, 3.62], [1.93, 2.74, 0.97], [0.89, 1.98, 3.58], [10.1, 2.95, 5.49], [8.31, 4.83, 0.43], [6.68, 9.56, 0.3], [3.38, 4.3, 3.17], [9.53, 0.05, 6.81]], "B": [[9.48, 0.56, 4.21], [6.14, 5.5, 3.92], [5.29, 10.38, 2.16]], "O": [[6.43, 10.01, 9.47], [1.97, 6.96, 10.46], [4.28, 10.5, 3.01], [4.38, 5.88, 0.35], [10.01, 0.07, 10.47], [8.24, 0.32, 3.62], [9.94, 10.74, 5.15], [1.53, 9.18, 9.31], [10.21, 6.79, 8.23], [5.93, 6.46, 9.34], [0.93, 2.72, 5.31], [8.33, 9.6, 0.66], [4.7, 6.38, 6.93], [3.92, 8.03, 8.92], [8.16, 8.13, 9.11], [0.23, 6.18, 5.93], [10.14, 1.76, 3.93], [6.52, 9.82, 2.43], [7.03, 4.63, 3.46], [3.34, 3.58, 4.75], [1.21, 0.85, 9.43], [8.85, 6.47, 3.51], [9.78, 4.35, 7.08], [10.88, 9.81, 1.57], [6.51, 6.67, 4.68], [6.07, 10.17, 4.89], [1.76, 8.79, 3.05], [4.16, 8.31, 4.42], [9.13, 5.88, 10.34], [10.27, 8.32, 10.5], [3.93, 10.93, 9.76], [9.4, 4.16, 4.54], [7.33, 3.34, 8.36], [10.79, 10.43, 7.76], [2.4, 10.61, 7.45], [5.18, 3.7, 10.15], [10.02, 2.42, 9.28], [8.67, 6.74, 6.16], [5.72, 8.15, 0.41], [1.41, 0.45, 3.01], [9.33, 1.86, 6.69], [8.06, 10.28, 7.37], [3.62, 10.92, 5.35], [3.27, 1.68, 0.63], [2.65, 4.24, 0.23], [6.88, 5.79, 0.79], [4.51, 3.76, 1.93], [2.09, 4.55, 6.87], [3.04, 2.08, 6.85], [5.15, 10.73, 0.85], [2.62, 6.05, 2.48], [1.92, 7.03, 7.76], [9.21, 4.47, 1.86], [0.4, 2.16, 0.5], [8.14, 8.75, 4.39], [2.66, 6.57, 5.18], [6.14, 8.4, 7.49], [2.46, 10.17, 0.92], [6.17, 1.44, 9.74], [4.99, 0.4, 7.52], [7.67, 3.3, 10.94], [4.77, 5.5, 3.93], [1.82, 3.22, 2.67]], "Si": [[6.64, 3.0, 9.77], [5.15, 7.28, 8.18], [1.36, 10.08, 2.17], [5.36, 0.25, 9.08], [5.84, 6.63, 10.97], [9.92, 5.97, 6.88], [8.69, 4.84, 3.3], [9.88, 9.69, 0.29], [1.18, 10.53, 8.49], [4.51, 9.93, 4.51], [9.45, 7.25, 9.6], [8.11, 7.19, 4.73], [3.52, 0.54, 6.84], [1.75, 6.09, 6.49], [4.34, 4.17, 0.41], [2.39, 3.25, 5.96], [10.87, 1.43, 10.18], [7.33, 9.19, 8.25], [3.55, 0.16, 0.3], [7.33, 10.03, 3.88], [2.31, 7.8, 9.13]]}}, "density": {"method": "The volume that VASP's r²SCAN+rVV10 gave after the learned potential's quench.", "known_error": "It was 4% from the measured density (root mean square) in 45 oxide glasses and dense films.", "g_per_cm3": 2.4}, "thermal_conductivity": {"method": "Calculated by the harmonic theory of Allen and Feldman, in r²SCAN+rVV10 without spin, by our plane-wave PAW DFT code. That relaxed the cell's atoms again at its volume, to 0.003 eV/Å, and found its force constants by perturbation theory, at 500 eV and Γ. They were interpolated to 4×4×4 wavevectors, with the long-ranged forces of the Born charges. A mode's diffusivity sums its couplings to the others by the heat flux, and we gave that sum's delta function a Gaussian's standard deviation of 1.5 meV, which is four spacings of the lower half of the modes. The modes have Bose–Einstein statistics, and the structure is frozen at every temperature. Anharmonicity, the long free paths of sound waves, any electrons' heat and a film's interfaces are left out.", "known_error": "It usually reads low, and it failed its check on films. For about 55 bulk oxide glasses at room temperature, it gave a median 0.8 of the measured value, and 0.65 to 1.1 for eight in ten. About a quarter of those were measured as diffusivities, which we multiplied by our own heat capacities. For 19 oxide and nitride films the median was 0.8 too, but that range was 0.5 to 1.6, and it predicted the changes between one laboratory's films no better than assuming none. In–Zn and In–Ga–Zn oxides read 0.45 to 0.75, and no oxide of Hf or Zr could be checked. Other temperatures are nearly unchecked, and the cold values can be much lower still, as Si₃N₄'s was at 100 K.", "at_300_k_w_per_m_k": 0.951, "along_x_y_and_z_at_300_k_w_per_m_k": [0.911, 1.02, 0.921], "by_temperature_w_per_m_k": {"100 K": 0.444, "150 K": 0.636, "200 K": 0.774, "250 K": 0.875, "300 K": 0.951, "400 K": 1.06, "500 K": 1.12, "600 K": 1.16}}, "dielectric_response": {"method": "Perturbation theory in r²SCAN+rVV10 by our DFT code, on a shifted 2×2×2 mesh, with the ions' part from the harmonic modes at Γ. One soft mode can dominate that part in a cell.", "known_error": "These weren't themselves checked against measurements. In 356 oxide cells both constants were a median 2% above those of a method in VASP, whose static constant erred by about 25% against measured oxides. That one was 1.6 to 1.8 times too high for five of nine films with much La or Zr, and only 0.4 to 0.6 of the four highest measured constants, those of Nb₂O₅, SrTa₂O₆, LaLuO₃ and a bismuth borate.", "electronic_dielectric_constant": 2.3, "static_dielectric_constant": 4.83, "mean_born_charges_e": {"Al": 2.72, "B": 2.03, "O": -1.64, "Si": 3.21}}, "run_times": ["r²SCAN+rVV10 relaxation, perturbation theory with a field and Allen–Feldman sums in our DFT code (98 atoms): 379 s on 16 vCPUs (AMD EPYC)."]}